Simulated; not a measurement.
{"material": "amorphous Y₀.₈Zr₀.₂O₀.₉₇N₀.₄₂ on GaN", "family": "amorphous insulators on GaN and silicon carbide", "design": {"channel": "GaN", "host": "Y", "guest": "Zr", "share": 0.2, "nitrogen": 0.3}, "what": "one cell of amorphous Y₀.₈Zr₀.₂O₀.₉₇N₀.₄₂", "formula": "Y33Zr8N17O40", "method": "Quenched from the melt with the learned potential PET-MAD, which also gave the vibrations, and relaxed with its cell in r²SCAN (our DFT code). The gap with vibrations is from one snapshot, so its difference from the gap at rest is noisy. A gap is at Γ. It passes over one filled level for every 20 anions, and up to as many empty ones that are spread over fewer than ten atoms. The optical permittivity is from r²SCAN in VASP.", "check_against_measurements": {"summary": "Barriers for holes were compared with 18 photoemission values from three groups, mostly of simple oxides on GaN. A change of insulator within one group's values was 0.63 eV off, against 1.03 eV for predicting no change, but among the metal oxides alone it was hardly better than predicting no change. Barriers for electrons failed the same check (1.6 eV off, no better than no change), and oxynitrides, the interface's own dipole and the other properties are unchecked.", "properties": {"barrier for holes": {"bar": "missed, with an error in a change of 0.63 eV, where 0.5 was allowed and predicting no change gives 1.03", "least_change_taken_as_resolved": "0.65 eV"}}, "failed": {"barrier for electrons": "an error in a change of 1.63 eV, against a bar of 0.50 and 1.60 for predicting no change"}}, "known_limit": "Against 12 measured cases on GaN and SiC, ten of this method's conduction edges were within about 0.8 eV, as often high as low. MgO's was about 3 eV too low, and that of an oxide of Al and Ti 1.5 eV too high. So a change in the barrier for electrons between insulators was no better than predicting none.", "caveats": ["By our own rule, a cell is partly crystallised if its cations' strongest Bragg peak is over half a perfect crystal's. Glassy ones have 0.15 to 0.4 of it, and some lie between.", "The hybrid's gaps of these glasses can miss those of real films by about 2 eV either way. Silica's is 9.9 eV against a measured 8.9 (Afanas'ev and Stesmans, 2000), and MgO's barriers on GaN are 2.3 eV for holes and 0.1 for electrons, against a measured 1.2 and 2.8 (Supardan and colleagues, 2019)."], "quench_ps": 13.8, "partly_crystallised": false, "density_g_cm3": 5.006, "optical_permittivity_zz": 4.716, "gap_ev": {"r2scan": 2.803, "hse06": 3.516, "dielectric_dependent_pbe0": 3.957, "dielectric_dependent_pbe0_with_vibrations": 3.806}, "cations": {"Y": {"anions_around": 5.697, "median_bond_angstrom": 2.281}, "Zr": {"anions_around": 5.375, "median_bond_angstrom": 2.136}}, "largest_force_left_ev_angstrom": 0.042, "structure_from_learned_potential": {"lattice_angstrom": [[11.472, 0.0, 0.0], [0.0, 11.472, 0.0], [0.0, 0.0, 11.472]], "sites_fractional": [["Y", 0.2658, 0.4868, 0.1291], ["Y", 0.5286, 0.9402, 0.1427], ["Y", 0.1162, 0.7488, 0.9402], ["Y", 0.4399, 0.972, 0.8485], ["Y", 0.3201, 0.2614, 0.8513], ["O", 0.8732, 0.5664, 0.3401], ["N", 0.1227, 0.5998, 0.2401], ["Y", 0.8371, 0.1631, 0.5153], ["O", 0.9654, 0.6263, 0.9768], ["O", 0.8984, 0.1222, 0.8808], ["N", 0.0718, 0.4646, 0.4646], ["N", 0.8776, 0.9332, 0.6138], ["O", 0.6262, 0.7903, 0.5459], ["Y", 0.1067, 0.325, 0.5908], ["O", 0.3849, 0.8905, 0.5746], ["O", 0.9111, 0.0491, 0.383], ["O", 0.3233, 0.7428, 0.3704], ["O", 0.2163, 0.3842, 0.7441], ["Y", 0.7425, 0.7848, 0.9625], ["N", 0.4693, 0.3395, 0.7759], ["Zr", 0.5885, 0.6227, 0.1424], ["O", 0.9635, 0.3875, 0.9234], ["Y", 0.5205, 0.4781, 0.3944], ["N", 0.5585, 0.7781, 0.0242], ["Y", 0.2998, 0.0693, 0.567], ["O", 0.9696, 0.1997, 0.6524], ["Y", 0.2271, 0.7976, 0.6688], ["Y", 0.754, 0.7042, 0.4023], ["N", 0.7685, 0.6496, 0.1024], ["O", 0.5052, 0.9415, 0.3467], ["O", 0.7434, 0.516, 0.8422], ["O", 0.8139, 0.6347, 0.5777], ["N", 0.4462, 0.1972, 0.5067], ["Zr", 0.7004, 0.9302, 0.6366], ["N", 0.6688, 0.103, 0.2265], ["Y", 0.3177, 0.2888, 0.3805], ["Y", 0.2038, 0.6057, 0.453], ["Zr", 0.5551, 0.1209, 0.3871], ["O", 0.3372, 0.3087, 0.0382], ["O", 0.4065, 0.1621, 0.2546], ["Y", 0.4043, 0.6786, 0.933], ["O", 0.065, 0.8373, 0.1036], ["O", 0.506, 0.5804, 0.809], ["Zr", 0.8242, 0.5052, 0.0136], ["Y", 0.7008, 0.098, 0.9445], ["Y", 0.2163, 0.8252, 0.2339], ["Y", 0.9467, 0.6989, 0.1826], ["Y", 0.8713, 0.4577, 0.5233], ["O", 0.1369, 0.965, 0.6147], ["N", 0.9047, 0.3013, 0.386], ["Y", 0.0563, 0.1563, 0.323], ["O", 0.4154, 0.5975, 0.0996], ["O", 0.0037, 0.8818, 0.8535], ["N", 0.6344, 0.442, 0.0679], ["O", 0.8699, 0.8283, 0.3122], ["O", 0.1332, 0.3217, 0.2151], ["Y", 0.9309, 0.7477, 0.6875], ["Y", 0.9823, 0.9981, 0.0115], ["Zr", 0.0186, 0.4532, 0.2999], ["N", 0.6859, 0.2664, 0.859], ["O", 0.3415, 0.4544, 0.4772], ["O", 0.4007, 0.4159, 0.2494], ["O", 0.1422, 0.1261, 0.9976], ["O", 0.3365, 0.9204, 0.1326], ["Y", 0.7821, 0.2861, 0.2405], ["Y", 0.0844, 0.5026, 0.8284], ["Y", 0.6558, 0.6297, 0.6927], ["Zr", 0.8158, 0.0053, 0.2268], ["O", 0.3116, 0.6468, 0.6121], ["N", 0.483, 0.0786, 0.0028], ["O", 0.6193, 0.0173, 0.7783], ["O", 0.2992, 0.824, 0.8557], ["N", 0.9234, 0.1366, 0.1574], ["N", 0.18, 0.1931, 0.4707], ["O", 0.1377, 0.9676, 0.3242], ["O", 0.0917, 0.68, 0.7631], ["N", 0.663, 0.0708, 0.5291], ["Y", 0.3948, 0.4833, 0.6623], ["Y", 0.3051, 0.1058, 0.1001], ["Y", 0.0237, 0.2689, 0.0574], ["Y", 0.5827, 0.2149, 0.6686], ["N", 0.5798, 0.6566, 0.3223], ["O", 0.0765, 0.7415, 0.5338], ["O", 0.6075, 0.3128, 0.329], ["O", 0.9002, 0.4073, 0.1448], ["N", 0.7928, 0.9427, 0.056], ["O", 0.34, 0.0969, 0.7541], ["Y", 0.8594, 0.3032, 0.781], ["Y", 0.0144, 0.9039, 0.4575], ["O", 0.225, 0.5798, 0.9549], ["Y", 1.0, 0.0304, 0.7312], ["Zr", 0.5959, 0.4139, 0.8856], ["Y", 0.5065, 0.2956, 0.1483], ["Zr", 0.4673, 0.8055, 0.444], ["O", 0.9663, 0.4417, 0.6881], ["O", 0.7471, 0.7853, 0.7669], ["O", 0.7507, 0.3118, 0.6123], ["O", 0.5656, 0.5171, 0.5722]]}, "structure_after_r2scan": {"lattice_angstrom": [[11.382, 0.046, -0.137], [0.046, 11.483, 0.007], [-0.137, 0.007, 11.528]], "sites_fractional": [["Y", 0.2659, 0.4884, 0.1281], ["Y", 0.5287, 0.9412, 0.1423], ["Y", 0.1185, 0.7495, 0.9406], ["Y", 0.4371, 0.972, 0.848], ["Y", 0.3233, 0.26, 0.8522], ["O", 0.8713, 0.5669, 0.3403], ["N", 0.1212, 0.5977, 0.2423], ["Y", 0.836, 0.1645, 0.5147], ["O", 0.9688, 0.6254, 0.9734], ["O", 0.8955, 0.1179, 0.8781], ["N", 0.0728, 0.4643, 0.4655], ["N", 0.8769, 0.9334, 0.6146], ["O", 0.6274, 0.7908, 0.5456], ["Y", 0.1057, 0.3231, 0.5919], ["O", 0.3874, 0.8879, 0.5761], ["O", 0.9096, 0.0504, 0.3836], ["O", 0.3235, 0.7416, 0.3734], ["O", 0.2178, 0.3827, 0.7428], ["Y", 0.739, 0.786, 0.9607], ["N", 0.4711, 0.3381, 0.7787], ["Zr", 0.5915, 0.6227, 0.1416], ["O", 0.9709, 0.3864, 0.9227], ["Y", 0.5202, 0.4792, 0.3919], ["N", 0.557, 0.7783, 0.0254], ["Y", 0.2995, 0.0683, 0.5649], ["O", 0.9707, 0.1975, 0.6536], ["Y", 0.2281, 0.7968, 0.669], ["Y", 0.757, 0.7071, 0.4037], ["N", 0.7714, 0.6484, 0.0974], ["O", 0.5047, 0.9438, 0.3453], ["O", 0.7473, 0.5129, 0.8418], ["O", 0.8153, 0.6341, 0.578], ["N", 0.445, 0.1992, 0.5057], ["Zr", 0.6985, 0.9311, 0.6374], ["N", 0.6656, 0.1054, 0.2237], ["Y", 0.3123, 0.292, 0.3798], ["Y", 0.2028, 0.6063, 0.4547], ["Zr", 0.5527, 0.1249, 0.3868], ["O", 0.3294, 0.3099, 0.0386], ["O", 0.4025, 0.164, 0.2561], ["Y", 0.4053, 0.6749, 0.931], ["O", 0.066, 0.8353, 0.1043], ["O", 0.5093, 0.5792, 0.8079], ["Zr", 0.8336, 0.5072, 0.0084], ["Y", 0.7008, 0.0995, 0.9438], ["Y", 0.2174, 0.8275, 0.2363], ["Y", 0.9462, 0.7017, 0.1839], ["Y", 0.8697, 0.4572, 0.5215], ["O", 0.1372, 0.9646, 0.6158], ["N", 0.9023, 0.3018, 0.3855], ["Y", 0.0536, 0.1579, 0.3254], ["O", 0.4163, 0.5966, 0.0988], ["O", 0.0029, 0.8816, 0.8555], ["N", 0.633, 0.4374, 0.0695], ["O", 0.8699, 0.83, 0.3115], ["O", 0.1334, 0.3186, 0.2212], ["Y", 0.9302, 0.7485, 0.6879], ["Y", 0.9803, 0.9965, 0.0128], ["Zr", 0.0186, 0.4546, 0.3008], ["N", 0.6899, 0.2662, 0.859], ["O", 0.3428, 0.457, 0.4743], ["O", 0.3992, 0.4157, 0.2493], ["O", 0.1375, 0.1206, 0.0011], ["O", 0.3358, 0.9205, 0.1344], ["Y", 0.779, 0.2905, 0.2359], ["Y", 0.088, 0.5029, 0.826], ["Y", 0.6578, 0.6269, 0.6917], ["Zr", 0.8147, 0.0089, 0.2257], ["O", 0.3068, 0.641, 0.6188], ["N", 0.4771, 0.0816, 0.0016], ["O", 0.6176, 0.0165, 0.7794], ["O", 0.3012, 0.8231, 0.8548], ["N", 0.9212, 0.1394, 0.1569], ["N", 0.1786, 0.1935, 0.4724], ["O", 0.138, 0.9679, 0.3264], ["O", 0.0929, 0.6816, 0.7638], ["N", 0.6619, 0.0728, 0.5311], ["Y", 0.3971, 0.48, 0.66], ["Y", 0.3029, 0.1049, 0.1009], ["Y", 0.0272, 0.2688, 0.0602], ["Y", 0.5837, 0.2155, 0.6675], ["N", 0.5822, 0.6594, 0.3189], ["O", 0.0767, 0.7427, 0.5337], ["O", 0.6075, 0.3118, 0.3304], ["O", 0.9026, 0.4076, 0.1428], ["N", 0.7915, 0.9416, 0.0569], ["O", 0.3349, 0.097, 0.7523], ["Y", 0.8621, 0.3019, 0.7805], ["Y", 0.0152, 0.9063, 0.4592], ["O", 0.2265, 0.5801, 0.9536], ["Y", 0.0026, 0.0296, 0.7338], ["Zr", 0.5998, 0.4136, 0.8871], ["Y", 0.5022, 0.2944, 0.1481], ["Zr", 0.4697, 0.8086, 0.4429], ["O", 0.9671, 0.44, 0.6866], ["O", 0.7463, 0.7837, 0.7661], ["O", 0.7502, 0.3112, 0.6125], ["O", 0.5666, 0.5157, 0.5703]]}, "run_times": ["r²SCAN and HSE06 on the channel's crystal in our DFT code (4 atoms): 11 s on 16 vCPUs (Intel Xeon).", "melt, quench and vibrations of the glass with PET-MAD, 6 runs (98 atoms): 1,436 to 1,898 s each on 4 vCPUs (AMD EPYC).", "r²SCAN relaxation of the glass in our DFT code, 6 runs (98 atoms): 156 to 462 s each on 16 vCPUs (AMD EPYC, Intel Xeon).", "levels of the glass in our DFT code, once with HSE06 and twice with dielectric-dependent PBE0, 6 runs (98 atoms): 207 to 1,014 s each on 16 vCPUs (AMD EPYC).", "melt and quench of the insulator on the channel with PET-MAD, 10 runs (283 atoms): 673 to 2,018 s each on 16 vCPUs (AMD EPYC, Intel Xeon).", "r²SCAN relaxation of the stack in our DFT code, 10 runs (373 atoms): 338 to 889 s each on 16 vCPUs (AMD EPYC, Intel Xeon)."]}